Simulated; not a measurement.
{"formula": "CsK2CrF6", "space_group": "P2_1/c", "property": "a calculation that gave no result", "of": {"calculation": "magnetocrystalline anisotropy", "settings": {"functional": "r2SCAN", "self-consistent": false}}, "method": {"name": "magnetocrystalline anisotropy, for the crystal as relaxed in r²SCAN+U (U = 1 eV on Cr)", "program": "dft"}, "notes": ["The remaining notes are on the crystal's structure and ground state.", "In our tests on five chlorides and bromides, the gap in r²SCAN with a U was up to 1.5 eV too narrow. We have tested no fluoride, whose gap may be several eV too narrow.", "r²SCAN+U can choose the wrong magnetic order, or give one to a crystal that really has none."], "caution": "The crystal's structure or ground state is in some doubt; see the notes after the results.", "structure": {"cell": {"a": 6.171, "b": 6.755, "c": 10.556, "beta": 124.49}, "sites": [["Cs", "2a", 0, 0, 0], ["K", "4e", 0.2199, 0.025, 0.7277], ["Cr", "2d", 0.5, 0, 0.5], ["F", "4e", 0.2213, 0.1483, 0.4841], ["F", "4e", 0.2462, 0.7041, 0.8761], ["F", "4e", 0.4376, 0.1271, 0.3188]], "relaxed_in": "r²SCAN+U (U = 1 eV on Cr)", "starting_structure": "a calculated one from the Alexandria database"}, "ground_state": {"method": "r²SCAN+U", "program": "dft", "energy_above_hull_meV_per_atom": 48, "magnetic_order": "ferromagnetic", "kind_of_order_is_decided_in_this_method": false}, "notes_on_the_results": {"notes": ["The anisotropy is not settled, since second variation comes out unstable, and self-consistent runs alone aren't made for an order of so low a symmetry. The finest k-mesh has 36 points, with a smearing of 0.05 eV. An unstable response may be the method's fault, or the calculated collinear order may be no minimum.", "The remaining notes are on the crystal's structure and ground state.", "The magnetic order is undecided, since the lowest states are too close to rank with confidence."]}, "run_times": {"this_calculation": ["r²SCAN single point with force-theorem magnetic anisotropy, stopped by an error, 3 runs (20 atoms, 36 k-points, spin-polarised): 41 to 58 s each on 16 vCPUs, summing to 2.4 min.", "r²SCAN single point (20 atoms, 36 k-points, spin-polarised): 28 s on 16 vCPUs (Intel Xeon).", "pymatgen, Ewald sums of magnetic dipoles: 1 s on 4 vCPUs (Intel Xeon).", "Together these used 46 vCPU-minutes."]}}